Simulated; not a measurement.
{"formula": "LaOF", "space_group": "R-3m", "property": "infrared spectrum", "method": {"name": "r²SCAN, from the harmonic vibrations at Γ and the Born charges", "program": "dft", "known_error": "In our tests of r²SCAN on 200 measured infrared and Raman lines of 41 crystals, half of the frequencies were within 1.6% and nine in ten within 7%, soft ones worst, but no intensity was compared with a measurement."}, "notes": ["By symmetry, the optical modes are 3A1g + 3Eg, seen in Raman spectra alone; and 2A2u + 2Eu, seen in infrared spectra alone.", "Only a few kinds of bond are examined in naming a mode's motion, so it may also stretch others.", "The lines are at their harmonic, transverse frequencies. Stability away from Γ wasn't calculated. Intensities are areas, averaged over directions and for a mole of the formula as it's written. A relative one has the largest as 100, and is null where symmetry forbids the line. Brackets give the direction of the field that is absorbed. Only the main shares of the kinetic energy are given.", "The remaining notes are on the crystal's structure and ground state.", "The gap in r²SCAN is typically 20 to 30% too narrow, by our tests."], "caution": "Some of these results are doubtful; see the notes after them.", "values": {"infrared_active_lines": 4, "strongest_line_cm-1": 210, "its_intensity_km_per_mol": 683, "total_intensity_km_per_mol": 1795, "highest_polar_longitudinal_frequency_cm-1": 531, "lines": [{"frequency_cm-1": 101, "symmetry": "Eg", "relative_intensity": null, "raman_active": true, "kinetic_energy": "La 96%"}, {"frequency_cm-1": 184, "symmetry": "A1g", "relative_intensity": null, "raman_active": true, "kinetic_energy": "La 82%"}, {"frequency_cm-1": 210, "symmetry": "Eu (⊥ c)", "relative_intensity": 100, "raman_active": false, "kinetic_energy": "F 76%, La 17%"}, {"frequency_cm-1": 213, "symmetry": "A2u (∥ c)", "relative_intensity": 56, "raman_active": false, "kinetic_energy": "F 73%, La 18%"}, {"frequency_cm-1": 255, "symmetry": "Eg", "relative_intensity": null, "raman_active": true, "kinetic_energy": "F 86%"}, {"frequency_cm-1": 296, "symmetry": "A1g", "relative_intensity": null, "raman_active": true, "kinetic_energy": "F 85%"}, {"frequency_cm-1": 328, "symmetry": "Eu (⊥ c)", "relative_intensity": 90, "raman_active": false, "kinetic_energy": "O 84%", "motion": "stretches La–O"}, {"frequency_cm-1": 372, "symmetry": "Eg", "relative_intensity": null, "raman_active": true, "kinetic_energy": "O 88%", "motion": "stretches La–O"}, {"frequency_cm-1": 393, "symmetry": "A1g", "relative_intensity": null, "raman_active": true, "kinetic_energy": "O 95%", "motion": "stretches La–O"}, {"frequency_cm-1": 451, "symmetry": "A2u (∥ c)", "relative_intensity": 16, "raman_active": false, "kinetic_energy": "O 82%, F 16%", "motion": "stretches La–O"}]}, "structure": {"cell": {"a": 4.049, "c": 20.224}, "sites": [["La", "6c", 0, 0, 0.2419], ["O", "6c", 0, 0, 0.1228], ["F", "6c", 0, 0, 0.3706]], "relaxed_in": "r²SCAN", "starting_structure": "a calculated one from the Materials Project"}, "ground_state": {"method": "r²SCAN", "program": "dft", "energy_above_hull_meV_per_atom": 0, "magnetic_order": "none"}, "notes_on_the_results": {"notes": ["The second strongest line, at 328 cm⁻¹, is 90% as strong as the strongest, so a small error could make them change places.", "The Born charges, as means over directions and each element's atoms, are 3.95 for La, −2.44 for O and −1.51 for F."]}, "run_times": {"this_property": ["r²SCAN DFPT Γ-point phonons, permittivity and Born charges with their ground state (6 atoms, 108 k-points, further k-points of its own for the field's response): 23 s on 4 vCPUs (AMD EPYC)."]}}